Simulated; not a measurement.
{"formula": "Rb3K4NaCl8", "space_group": "R-3m", "property": "refractive index and optical absorption", "method": {"name": "r²SCAN+rVV10 by independent particles, moved to HSE06's gap, without excitons, local fields, phonons or spin–orbit coupling", "program": "dft", "known_error": "In our tests on 54 crystals with direct gaps over 1.2 eV, it missed the refractive index measured below the gap by 3% on average, while Abbe numbers were about a quarter too high, and absorption near the edge was often only half the measured."}, "notes": ["The onsets rest on HSE06's gap, which is too narrow in such halides, and leave out excitons, which lower a real edge and so take back part of that error. In our tests on five, that gap lay from 1.5 eV under the measured edge of absorption to 0.3 above it.", "The remaining notes are on the crystal's structure and ground state.", "The gap of a halide in r²SCAN+rVV10 is typically 25 to 35% too narrow, by our tests."], "structure": {"cell": {"a": 8.903, "c": 21.786}, "sites": [["Rb", "9d", 0.5, 0, 0.5], ["K", "3a", 0, 0, 0], ["K", "9e", 0.5, 0, 0], ["Na", "3b", 0, 0, 0.5], ["Cl", "6c", 0, 0, 0.2548], ["Cl", "18h", 0.1576, 0.8424, 0.5832]], "relaxed_in": "r²SCAN+rVV10", "starting_structure": "a calculated one from the Alexandria database"}, "values": {"refractive_index_at_long_wavelengths": 1.55, "electronic_permittivity": 2.4, "refractive_index_at_589_nm": 1.57, "birefringence_at_long_wavelengths": 0.0, "birefringence_at_589_nm": 0.0, "abbe_number": 50, "onset_of_direct_absorption_at_1_per_μm_eV": 6.34, "onset_above_band_gap_eV": 0.01, "onset_of_direct_absorption_at_10_per_μm_eV": 7.11, "direct_absorption_at_589_nm_per_μm": 0, "efficiency_of_an_ideal_solar_cell_0.5_μm_thick_by_direct_absorption_percent": 0.0}, "ground_state": {"method": "r²SCAN+rVV10", "program": "dft", "energy_above_hull_meV_per_atom": 27, "magnetic_order": "none"}, "notes_on_the_results": {"notes": ["Every transition is moved up by 0.78 eV, which makes the least direct gap 6.33 eV, as in HSE06. That is also its band gap. The calculated cell is nearly 4 copies of a smaller one, whose bands it folds together, so the least direct gap here may be an indirect gap of that smaller cell.", "The transition across r²SCAN+rVV10's least direct gap, at Γ in this cell's folded zone, is allowed: its Kane energy 2|p|²/m is 5.96 eV, as a mean over polarisations (6.0 across c and 5.8 along c). That is summed over the 3 transitions within about 0.03 eV of the lowest.", "Up to 13 eV, the mean ε₂, smoothed by 0.1 eV, has peaks of 3.5 at 9.1 eV and 4.1 at 11.8 eV."]}, "run_times": {"this_property": ["HSE06 single point with band energies (16 atoms, 16 k-points, bands at 2 k-points): 25 s on 16 vCPUs (Intel Xeon).", "r²SCAN+rVV10 single point with independent-particle optics (16 atoms, 50 k-points, 158 bands, k·p interpolation between the k-points): 97 s on 4 vCPUs (Intel Xeon).", "r²SCAN+rVV10 single point with independent-particle optics (16 atoms, 50 k-points, 1 k-point for the optics, 54 empty bands): 62 s on 4 vCPUs (Intel Xeon).", "Together these used 17 vCPU-minutes."]}}